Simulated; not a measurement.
{"formula": "SrNiIr", "space_group": "Imma", "property": "magnetic moments under pressure", "method": {"name": "r²SCAN, from cells of slightly less and more volume with the shape and atoms relaxed, at 0 K", "program": "dft", "known_error": "In our tests of r²SCAN on three strongly magnetic metals, the net moment's fall with pressure was within 12% of the measured one in two of them, but three times too small in YFe₂, and in 29 crystals whose d ln m/d ln V was 1 or more, another meta-GGA found no magnetic order in half, and typically differed by a factor of two in the rest."}, "notes": ["The values leave out spin–orbit coupling."], "caution": "The crystal's structure or ground state is in some doubt; see the notes after the results.", "structure": {"cell": {"a": 5.251, "b": 5.389, "c": 7.565}, "sites": [["Sr", "4e", 0, 0.25, 0.6231], ["Ni", "4a", 0, 0, 0], ["Ir", "4c", 0.25, 0.25, 0.25]], "relaxed_in": "r²SCAN", "starting_structure": "a calculated one from the Alexandria database"}, "values": {"log_moment_slope_with_log_volume": 2.52, "hydrostatic_bulk_modulus_GPa": 118}, "ground_state": {"method": "r²SCAN", "program": "dft", "energy_above_hull_meV_per_atom": 58, "magnetic_order": "ferromagnetic"}, "notes_on_the_results": {"notes": ["With 2% less and more volume (steps of 0.02 in ln V), and the shape and atoms relaxed, in the same magnetic order, the pressure changes by +2.47 and −2.25 GPa, which is a bulk modulus of 118 GPa. Each 1% of volume changes a by 0.18%, b by 0.43% and c by 0.39%.", "The integral of the spin density's size, which is 0.16 μB per atom, changes by −5.51% when squeezed and by +4.56% when stretched, so d ln m/d ln V is 2.52. The net moment changes by −0.012 and +0.008 μB per formula unit.", "The remaining notes are on the crystal's structure and ground state.", "DFT often gives a metal weak moments that the real one lacks, so this one's may not be real."]}, "run_times": {"this_property": ["r²SCAN relaxation in a fixed cell, 8 runs (6 atoms, 10×10×10 k-mesh, spin-polarised): from 16 s (1 step) to 26 s (3 steps) on 16 vCPUs, summing to 2.8 min."]}}